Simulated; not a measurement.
{"formula": "FeS2", "space_group": "Pa-3", "property": "an insulator's band gap by Slater's half-occupation idea, a semilocal stand-in for GW", "method": {"name": "the DFT-1/2 method, starting from the crystal as relaxed in r²SCAN", "program": "VASP 6.6.1; Quantum ESPRESSO 7.5 for the free atoms' tabulated potentials", "run_in": "PBEsol-1/2", "in_general": "Ferreira, Marques and Teles's method (2008) adds to PBEsol the change in an atom's potential on losing half an electron, cut off to give the widest gap. It is self-consistent, without spin–orbit coupling. Quantum ESPRESSO's atomic code gives that change in the potential, and VASP the levels. Our own scripts trim the change, add it to the PAW data, choose the shells and radii, and find the band edges.", "caveats": ["Its base functional and its rule for d shells were kept here partly because the alternatives overshot measured gaps further, and this crystal may have been among those compared."]}, "caution": "Some of these results are doubtful; see the notes after them.", "values": {"band_gap_in_PBEsol-1/2_in_eV": 1.59, "excess_of_the_least_direct_gap_over_the_band_gap_in_PBEsol-1/2_in_eV": 0.05}, "structure": {"cell": {"a": 5.403}, "sites": [["Fe", "4a", 0, 0, 0], ["S", "8c", 0.385, 0.385, 0.385]], "relaxed_in": "r²SCAN", "starting_structure": "a measured one from the Crystallography Open Database"}, "notes_on_the_results": {"notes": ["Band gap in PBEsol-1/2, by VASP, on the structure that r²SCAN gave: 1.59 eV, indirect, from a point near k = (0.44, 0, 0) to a point near k = (0.22, 0.17, 0). The least direct gap is 1.65 eV, at a point near k = (0.26, 0.16, 0.04). Here k is in the reciprocal axes of the conventional cell.", "In plain PBEsol, the valence top's projection on the atoms' orbitals is 92% Fe d. Half an electron was taken from Fe 3d.", "The radius was scanned on a coarser k-mesh, where plain PBEsol gives a gap of 0.56 eV. With Fe 3d's potential cut off at 1.68, 1.97 and 2.30 Å, the gap is 1.51, 1.60 and 1.54 eV, so 1.99 Å was taken, at the peak of a curve through those.", "With the correction, the projection is 90% Fe d at the valence top, and 73% Fe d and 18% S p at the conduction bottom. Both edges have much Fe d in them. The correction lowers all of a shell's orbitals alike, so the method is unreliable for such a gap.", "Band gap in r²SCAN itself, by our DFT code in the ground state: 0.91 eV, indirect, from a point near k = (0.45, 0, 0) to Γ."], "on_the_method": {"caveats": ["With the correction, the projection is 90% Fe d at the valence top, and 73% Fe d and 18% S p at the conduction bottom. Both edges have much Fe d in them. The correction lowers all of a shell's orbitals alike, so the method is unreliable for such a gap."]}}, "run_times": {"this_calculation": ["VASP, PBEsol-1/2 ground state and band-edge search, with the coarser runs that choose the correction (12 atoms, 108 k-points): 3.4 min on 16 vCPUs (Intel Xeon)."]}}